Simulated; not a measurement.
{"formula": "AsTeO5", "space_group": "C2/c", "property": "band gap", "method": {"name": "HSE06, without phonons or spin–orbit coupling, but for the values that name the coupling", "program": "dft", "known_error": "In our tests HSE06 closed several narrow gaps, of up to 0.3 eV, and an optical one of 0.75 eV. A zero can also be false where the real crystal has a lower symmetry."}, "notes": ["The calculation keeps the crystal's symmetry, so it could miss a gap that needs orbitals or charges to order, or atoms to pair."], "caution": "The crystal's structure or ground state is in some doubt; see the notes after the results.", "values": {"band_gap_eV": 0.0, "band_gap_with_spin_orbit_eV": 0.0}, "structure": {"cell": {"a": 7.009, "b": 8.656, "c": 7.442, "beta": 115.43}, "sites": [["As", "4e", 0, 0.3258, 0.25], ["Te", "4a", 0, 0, 0], ["O", "4e", 0, 0.9299, 0.25], ["O", "8f", 0.1024, 0.2159, 0.1236], ["O", "8f", 0.1892, 0.4384, 0.4198]], "relaxed_in": "r²SCAN", "starting_structure": "a calculated one from the Alexandria database"}, "ground_state": {"method": "r²SCAN", "program": "dft", "energy_above_hull_meV_per_atom": 85, "band_gap_eV": 0.0, "band_gap_with_spin_orbit_eV": 0.0, "magnetic_order": "none"}, "notes_on_the_results": {"notes": ["The valence and conduction bands overlap, by at least 0.62 eV.", "When HSE06 is made self-consistent with spin–orbit coupling, any gap is still under 0.05 eV.", "The remaining notes are on the crystal's structure and ground state.", "By the formula's charges, its Te has a partly filled s shell, so in the real crystal those ions may split into two valences and open a gap. In our tests BaBiO₃, SrBiO₃ and BiO₂ were metals with one Bi site, but had gaps in lower forms with two."]}, "run_times": {"this_property": ["HSE06 single point with band energies (14 atoms, 100 k-points, bands at 3 k-points): 96 s on 16 vCPUs (AMD EPYC).", "HSE06+SOC single point with band energies (14 atoms, 100 k-points, bands at 1 k-point): 9.3 min on 32 vCPUs (AMD EPYC).", "Together these used 5.4 vCPU-hours."]}}